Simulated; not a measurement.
{"material": "amorphous SiO₂/largely crystalline HfO₂ with an oxide layer of 50% V and 50% W", "family": "dipole layers between amorphous silica and largely crystalline hafnia", "design": {"dopant": "V", "codopant": "W", "share": 50}, "added_cations_1e14_per_cm2": {"V": 3.63, "W": 3.63}, "method": "Learned potentials made this structure. NEP89 quenched the two films, and PET-MAD relaxed them, and then, with every mass set to 25 u, melted the middle of the stack at 5000 K, held it at 3200 K for 4.5 ps, cooled it to 1400 K in 9 ps and then to 100 K, and relaxed it. r²SCAN at 500 eV (PAW, Γ point, dipole correction) then relaxed it for up to 12 steps, towards 0.12 eV/Å. Atoms tagged 0 stayed where the potentials put them, and those tagged 2 moved as one body. The undoped stacks' and crystalline oxides' values were calculated beforehand in the DFT code, with the same PAW files. A threshold shift is the vacuum step of a blank, which is the same stack with a layer of HfO₂, less this stack's. Each film's order is measured by the strongest Bragg peak of its outermost 12 cations, which is 1 in a perfect crystal. With only that many atoms, even a glass has a sizeable peak by chance. They are mostly atoms that are held during the melt, so either film can be less ordered nearer the layer. A cell counts only if a chain of bonds to oxygen joins the silica to the hafnia. By our own rule, a bond is within 1.25 times the sum of two covalent radii, or 3.1 Å for Ag, Cd, Hg, Tl, Pb, Bi and Po. This test wasn't applied to the blank's cells, or to those of the check against measurements.", "check_against_measurements": "This method missed its check: for six elements, differences between mean shifts were 0.32 V off, where 0.25 was allowed and predicting no change gives 0.44. That supports a large change's direction, and not its size. The other quantities are unchecked. No measured shift was compared for V. No measured shift was compared for W.", "limits": "There is no silicon channel, gate metal or fixed charge, and the layer was put at the interface by hand. The potentials have no explicit long-range electrostatics. PET-MAD's energies favour large dipoles more than r²SCAN's do, so it probably exaggerates differences between layers. The slab's free faces can set its gap. The melt's height is fixed by an assumed volume for each oxide, which the added thickness mostly repeats.", "zero_of_the_shifts": "The blank only adds HfO₂ to HfO₂, which should shift nothing, yet its vacuum step lies 0.26 ± 0.05 V from that of the stack with no layer, for an unknown cause. So the zero of these shifts is unsure by about that much, and those from the blank were mostly more negative than the measured ones. This layer's mean shift is negative from the blank and positive from the stack with no layer, so the calculation doesn't show which way it moves a threshold.", "threshold_shift_of_all_cells_V": {"mean": -0.227, "standard_error": 0.069, "cells": 107, "mean_from_the_stack_with_no_layer": 0.031}, "r2SCAN": {"vacuum_step_hafnia_less_silica_eV": -0.803, "slab_gap_eV": 2.218, "highest_filled_state_shares": {"O": 0.95, "Si": 0.0, "Hf": 0.04, "W": 0.0, "V": 0.0}, "lowest_empty_state_shares": {"O": 0.29, "Si": 0.01, "Hf": 0.01, "W": 0.07, "V": 0.62}, "threshold_shift_V": -0.251, "largest_force_left_eV_per_angstrom": 0.412, "dopants": {"V": {"effective_coordination_number": 3.63, "oxygen_bond_angstrom": 1.709, "share_of_its_oxygens_on_Si": 0.19, "share_of_its_oxygens_on_Hf": 0.44}, "W": {"effective_coordination_number": 4.32, "oxygen_bond_angstrom": 1.822, "share_of_its_oxygens_on_Si": 0.11, "share_of_its_oxygens_on_Hf": 0.61}}, "strongest_Bragg_peak_of_the_outermost": {"Hf": 1.0, "Si": 0.68}, "fewest_bonds_to_cut_to_part_the_films": 5, "Si_O_Si_bridges": 45, "oxygens_on_one_Si": 6, "O_O_bonds": 0}, "structure_from_the_learned_potentials": {"cell_angstrom": [10.5, 10.5, 30.0], "elements": "O Si O O O Si Si Si Si O O Si O O Si O O Si O O O Si O O O O O Si Si Si O O O O O Si O Si O Si O O O Si Si O O O Si Si O O Si O Si O O O O O O Si O O Si O O O O O O Si Hf O O Hf O Hf O Hf O O Hf O Hf O O O O O Hf Hf Hf O O Hf O O O Hf O Hf O Hf O O O O Hf Hf Hf Hf O Hf O O O Hf O O O O O Hf O Hf O O O O Hf O O O O Hf O O O O O Hf O O O O W O V O O O O O O O O O O O W O V O W O O O O V V O O W", "tags": "000101101000011110101101111000110100010111000001100111101000011001010111222211211122221111112221221122221111221112222112212122111112211121222211111111111111111111111111111111", "positions_angstrom": [[9.705, 2.914, 5.09], [5.353, 4.503, 6.501], [2.316, 9.972, 5.614], [6.033, 3.75, 10.361], [0.91, 6.389, 7.43], [8.376, 5.514, 11.89], [5.963, 10.5, 11.365], [0.956, 6.766, 5.831], [1.282, 8.564, 10.862], [6.154, 0.969, 7.696], [7.594, 1.298, 5.528], [10.492, 2.656, 8.24], [0.578, 3.699, 7.145], [7.607, 10.228, 11.566], [4.902, 2.624, 10.672], [1.487, 7.291, 9.852], [1.682, 9.947, 10.092], [9.18, 1.547, 5.866], [5.532, 10.115, 9.836], [6.654, 5.392, 6.121], [1.257, 4.539, 11.578], [3.259, 9.652, 12.894], [1.204, 1.643, 8.618], [2.374, 0.526, 12.838], [6.809, 5.239, 12.327], [5.723, 1.599, 11.603], [9.184, 4.123, 11.952], [7.882, 5.614, 7.127], [3.874, 9.891, 6.151], [2.011, 6.292, 8.616], [0.713, 6.001, 14.501], [6.253, 6.358, 9.634], [5.508, 2.968, 5.984], [3.776, 5.774, 11.686], [10.183, 0.298, 5.517], [0.75, 9.684, 6.08], [4.953, 0.424, 5.448], [7.708, 7.108, 9.412], [9.308, 1.839, 7.465], [2.763, 4.679, 10.994], [9.68, 0.183, 9.704], [3.571, 3.294, 11.297], [0.666, 5.363, 5.008], [6.073, 1.426, 6.13], [3.725, 6.947, 6.313], [9.153, 5.271, 6.282], [5.13, 4.514, 8.122], [2.467, 4.943, 9.4], [0.018, 3.522, 11.253], [10.303, 4.247, 5.823], [4.221, 5.457, 5.856], [10.153, 3.36, 9.669], [0.7, 0.139, 9.025], [0.106, 0.954, 14.304], [6.284, 4.781, 9.18], [3.804, 10.355, 7.715], [0.43, 2.115, 11.953], [2.442, 7.147, 5.377], [4.506, 8.368, 6.076], [0.769, 9.697, 7.713], [0.193, 8.203, 5.614], [8.882, 9.613, 10.663], [8.94, 6.566, 12.967], [7.91, 7.113, 7.777], [4.909, 0.551, 8.665], [10.174, 8.765, 11.29], [7.689, 4.542, 8.348], [4.335, 1.886, 9.351], [3.37, 6.848, 7.91], [4.771, 9.89, 12.302], [8.614, 6.187, 10.425], [1.186, 1.53, 13.264], [0.876, 6.531, 24.554], [0.868, 2.529, 22.985], [0.876, 5.054, 23.17], [4.374, 1.277, 24.566], [9.541, 1.346, 20.577], [0.808, 7.63, 20.862], [2.626, 5.38, 24.986], [2.758, 10.256, 19.618], [4.234, 6.328, 19.347], [9.589, 6.435, 20.878], [6.123, 3.94, 23.46], [6.126, 0.128, 24.992], [0.872, 1.274, 24.565], [7.872, 10.307, 23.171], [3.882, 4.312, 15.832], [4.28, 3.816, 19.341], [2.696, 8.994, 21.299], [1.966, 2.77, 14.075], [4.354, 2.368, 20.809], [4.48, 7.693, 20.886], [7.874, 6.53, 24.556], [4.371, 7.778, 22.978], [0.874, 10.309, 23.164], [7.894, 7.858, 20.822], [2.623, 2.57, 24.94], [7.869, 2.53, 22.98], [1.862, 2.762, 16.97], [5.948, 5.012, 19.472], [6.126, 7.82, 24.933], [7.873, 1.278, 24.564], [4.375, 10.305, 23.177], [2.624, 3.938, 23.464], [10.156, 7.245, 16.638], [8.157, 6.602, 18.719], [9.587, 3.704, 21.313], [7.683, 1.183, 18.971], [6.124, 9.192, 23.461], [9.623, 9.194, 23.45], [1.45, 7.961, 17.476], [9.675, 4.916, 19.597], [9.631, 8.891, 21.339], [4.375, 6.525, 24.561], [2.618, 7.823, 24.931], [9.616, 2.574, 24.942], [7.87, 7.78, 22.971], [0.885, 2.298, 20.841], [2.5, 6.448, 21.186], [9.625, 5.385, 24.984], [4.373, 5.054, 23.17], [6.157, 8.804, 21.494], [9.624, 7.825, 24.921], [2.596, 5.085, 19.766], [4.371, 2.526, 22.981], [2.623, 9.191, 23.456], [9.505, 9.636, 18.61], [10.326, 8.588, 14.163], [9.78, 1.308, 17.116], [6.036, 3.702, 21.25], [4.305, 9.831, 16.162], [9.625, 0.13, 24.982], [6.124, 5.378, 24.984], [1.325, 8.769, 19.26], [8.123, 6.383, 15.53], [7.796, 2.429, 20.787], [2.619, 0.128, 24.985], [0.986, 6.311, 18.998], [7.874, 5.057, 23.168], [0.876, 7.779, 22.967], [6.121, 2.571, 24.935], [9.622, 3.942, 23.465], [6.107, 1.148, 20.83], [0.99, 0.915, 19.201], [2.642, 3.715, 21.327], [7.798, 3.976, 19.421], [2.932, 2.817, 15.651], [5.879, 10.496, 17.312], [5.305, 6.134, 12.592], [7.988, 8.624, 9.75], [6.318, 6.44, 20.783], [4.627, 9.234, 19.565], [2.352, 8.526, 12.099], [3.508, 9.256, 14.441], [5.23, 7.94, 16.267], [2.966, 6.65, 16.756], [5.793, 5.461, 17.316], [2.648, 1.206, 21.069], [0.695, 9.536, 16.438], [4.961, 6.075, 14.37], [4.648, 6.253, 16.184], [8.557, 9.96, 15.635], [9.697, 0.688, 18.757], [7.172, 9.129, 19.322], [6.12, 0.062, 19.099], [2.993, 9.425, 17.498], [5.747, 7.595, 12.268], [3.948, 1.332, 15.71], [4.336, 1.096, 19.121], [10.006, 0.098, 15.78], [8.77, 6.254, 17.135], [0.889, 3.791, 19.477], [9.464, 4.79, 17.429], [9.821, 6.998, 14.547]]}, "structure_after_r2SCAN": {"cell_angstrom": [10.5, 10.5, 30.0], "elements": "O Si O O O Si Si Si Si O O Si O O Si O O Si O O O Si O O O O O Si Si Si O O O O O Si O Si O Si O O O Si Si O O O Si Si O O Si O Si O O O O O O Si O O Si O O O O O O Si Hf O O Hf O Hf O Hf O O Hf O Hf O O O O O Hf Hf Hf O O Hf O O O Hf O Hf O Hf O O O O Hf Hf Hf Hf O Hf O O O Hf O O O O O Hf O Hf O O O O Hf O O O O Hf O O O O O Hf O O O O W O V O O O O O O O O O O O W O V O W O O O O V V O O W", "tags": "000101101000011110101101111000110100010111000001100111101000011001010111222211211122221111112221221122221111221112222112212122111112211121222211111111111111111111111111111111", "positions_angstrom": [[9.705, 2.914, 5.09], [5.353, 4.503, 6.501], [2.316, 9.972, 5.614], [6.024, 3.747, 10.35], [0.91, 6.389, 7.43], [8.396, 5.528, 11.892], [6.0, 10.499, 11.351], [0.956, 6.766, 5.831], [1.316, 8.563, 10.847], [6.154, 0.969, 7.696], [7.594, 1.298, 5.528], [10.492, 2.656, 8.24], [0.578, 3.699, 7.145], [7.638, 10.232, 11.559], [4.905, 2.616, 10.666], [1.475, 7.284, 9.839], [1.706, 9.945, 10.071], [9.18, 1.547, 5.866], [5.553, 10.118, 9.825], [6.654, 5.392, 6.121], [1.274, 4.523, 11.57], [3.314, 9.616, 12.845], [1.204, 1.643, 8.618], [2.436, 0.494, 12.74], [6.824, 5.22, 12.293], [5.74, 1.595, 11.587], [9.212, 4.139, 11.965], [7.882, 5.614, 7.127], [3.874, 9.891, 6.151], [2.011, 6.292, 8.616], [0.425, 5.307, 14.405], [6.262, 6.36, 9.633], [5.508, 2.968, 5.984], [3.792, 5.759, 11.654], [10.183, 0.298, 5.517], [0.75, 9.684, 6.08], [4.953, 0.424, 5.448], [7.72, 7.102, 9.414], [9.308, 1.839, 7.465], [2.775, 4.664, 10.979], [9.696, 0.179, 9.699], [3.574, 3.278, 11.293], [0.666, 5.363, 5.008], [6.073, 1.426, 6.13], [3.725, 6.947, 6.313], [9.153, 5.271, 6.282], [5.13, 4.514, 8.122], [2.473, 4.937, 9.388], [0.028, 3.514, 11.258], [10.303, 4.247, 5.823], [4.221, 5.457, 5.856], [10.153, 3.356, 9.672], [0.712, 0.138, 9.023], [0.19, 0.723, 14.199], [6.284, 4.783, 9.179], [3.804, 10.355, 7.715], [0.43, 2.088, 11.936], [2.442, 7.147, 5.377], [4.506, 8.368, 6.076], [0.769, 9.697, 7.713], [0.193, 8.203, 5.614], [8.916, 9.609, 10.67], [8.914, 6.621, 12.95], [7.91, 7.113, 7.777], [4.909, 0.551, 8.665], [10.217, 8.785, 11.307], [7.689, 4.542, 8.348], [4.331, 1.88, 9.349], [3.37, 6.848, 7.91], [4.834, 9.874, 12.294], [8.624, 6.168, 10.41], [1.221, 1.445, 13.2], [0.846, 6.41, 24.492], [0.838, 2.408, 22.924], [0.846, 4.933, 23.108], [4.344, 1.156, 24.504], [9.51, 1.214, 20.514], [0.784, 7.528, 20.804], [2.595, 5.259, 24.924], [2.712, 10.148, 19.552], [4.208, 6.215, 19.316], [9.575, 6.324, 20.832], [6.093, 3.819, 23.398], [6.096, 0.008, 24.931], [0.842, 1.153, 24.504], [7.842, 10.186, 23.11], [3.869, 4.196, 15.805], [4.235, 3.698, 19.279], [2.667, 8.886, 21.232], [1.96, 2.666, 14.051], [4.301, 2.258, 20.75], [4.466, 7.587, 20.831], [7.844, 6.409, 24.495], [4.34, 7.657, 22.917], [0.844, 10.188, 23.103], [7.883, 7.755, 20.757], [2.592, 2.45, 24.879], [7.839, 2.409, 22.919], [1.78, 2.673, 16.926], [5.906, 4.883, 19.432], [6.096, 7.699, 24.872], [7.843, 1.158, 24.503], [4.345, 10.184, 23.116], [2.594, 3.818, 23.403], [10.293, 7.022, 16.514], [8.249, 6.534, 18.635], [9.543, 3.578, 21.248], [7.679, 1.057, 18.933], [6.094, 9.071, 23.4], [9.593, 9.074, 23.389], [1.484, 7.811, 17.437], [9.643, 4.815, 19.544], [9.609, 8.784, 21.273], [4.344, 6.404, 24.499], [2.588, 7.702, 24.87], [9.586, 2.454, 24.88], [7.84, 7.659, 22.91], [0.832, 2.178, 20.772], [2.461, 6.334, 21.14], [9.595, 5.264, 24.922], [4.343, 4.933, 23.109], [6.139, 8.705, 21.422], [9.594, 7.704, 24.86], [2.562, 4.976, 19.728], [4.34, 2.405, 22.919], [2.592, 9.07, 23.395], [9.463, 9.474, 18.627], [11.049, 8.006, 14.069], [9.59, 1.013, 16.956], [5.996, 3.585, 21.185], [4.325, 9.723, 16.119], [9.595, 0.01, 24.92], [6.094, 5.258, 24.923], [1.301, 8.666, 19.187], [8.154, 6.219, 15.514], [7.78, 2.32, 20.725], [2.589, 0.007, 24.923], [0.971, 6.206, 18.939], [7.843, 4.936, 23.107], [0.846, 7.658, 22.906], [6.091, 2.45, 24.874], [9.592, 3.821, 23.403], [6.074, 1.033, 20.762], [0.921, 0.812, 19.093], [2.618, 3.595, 21.271], [7.766, 3.879, 19.367], [2.891, 2.717, 15.643], [5.867, 10.414, 17.278], [5.316, 6.092, 12.574], [8.024, 8.609, 9.769], [6.32, 6.34, 20.688], [4.594, 9.127, 19.513], [2.448, 8.498, 12.015], [3.539, 9.197, 14.385], [5.214, 7.814, 16.241], [2.968, 6.502, 16.713], [5.796, 5.338, 17.287], [2.589, 1.092, 20.993], [0.766, 9.414, 16.371], [4.976, 5.95, 14.332], [4.656, 6.123, 16.153], [8.832, 9.395, 15.281], [9.63, 0.538, 18.675], [7.126, 9.001, 19.238], [6.081, -0.053, 19.073], [3.024, 9.271, 17.439], [5.733, 7.571, 12.297], [3.882, 1.225, 15.732], [4.294, 0.987, 19.069], [10.059, -0.142, 15.655], [8.84, 6.108, 17.066], [0.857, 3.689, 19.44], [9.474, 4.617, 17.388], [9.978, 6.725, 14.494]]}, "notes_on_the_results": {"note": "This is one small cell. Its step scatters from cell to cell by 0.6 to 1.2 V, depending on the layer, so only the mean of many is a prediction. A state's shares are as the DFT code divides it among the atoms, and another division would give other shares. In 26 of the 107 cells in the mean, cutting 3 bonds or fewer would part the two films. The other 81 have a mean shift of −0.27 ± 0.08 V."}, "run_times": ["melt and quench of 2 cells with the learned potential PET-MAD, 64 runs (174 atoms): 2,150 to 5,982 s each on 4 vCPUs (AMD EPYC, Intel Xeon).", "r²SCAN relaxation, 128 runs (174 atoms): 134 to 1,128 s each on 16 vCPUs (AMD EPYC, Intel Xeon).", "HSE06 single point (174 atoms): 727 s on 16 vCPUs (AMD EPYC)."]}